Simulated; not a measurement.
{"formula": "ZnMn4S8", "space_group": "R-3m", "property": "band gap", "method": {"name": "HSE06, without phonons or spin–orbit coupling", "program": "dft", "known_error": "In our tests HSE06 left no gap in two magnets that are measured to have one of about 1 eV or more."}, "notes": ["The calculation keeps the crystal's symmetry, so it could miss a gap that needs orbitals or charges to order, or atoms to pair.", "The remaining notes are on the crystal's structure and ground state.", "Without a U, r²SCAN can turn an insulating sulfide or selenide with moments into a metal, as r²SCAN did GaV₄S₈ in our tests, though most such metals had no gap in HSE06 either.", "r²SCAN can give a metal moments that are too large, or that the real one lacks, and can choose the wrong order."], "caution": "The crystal's structure or ground state is in some doubt; see the notes after the results.", "values": {"band_gap_eV": 0.0}, "structure": {"cell": {"a": 6.906, "c": 17.783}, "sites": [["Zn", "3a", 0, 0, 0], ["Mn", "3b", 0, 0, 0.5], ["Mn", "9e", 0.5, 0, 0], ["S", "6c", 0, 0, 0.2612], ["S", "18h", 0.1596, 0.8404, 0.5924]], "relaxed_in": "r²SCAN", "starting_structure": "a calculated one from the Materials Project"}, "ground_state": {"method": "r²SCAN", "program": "dft", "energy_above_hull_meV_per_atom": 68, "band_gap_eV": 0.0, "magnetic_order": "ferrimagnetic"}, "notes_on_the_results": {"notes": ["It isn't counted as a half-metal in HSE06: the majority spin has a gap of 0.45 eV, but the Fermi level lies at or beyond its upper edge.", "The remaining notes are on the crystal's structure and ground state.", "Another structure of this formula, one from Alexandria in space group F-43m, lies 36 meV per atom below the crystal.", "The Mn ions lie on a symmetry axis and, by a rough count from the net moment, may have their d level partly filled, and no run started from a Jahn–Teller distortion that alternates from ion to ion. So r²SCAN could have missed a gap that needs such a distortion, or an order of the orbitals or charges."]}, "run_times": {"this_property": ["HSE06 single point, 2 runs (13 atoms, 4×4×4 k-mesh, spin-polarised): 47 to 62 s each on 16 vCPUs (Intel Xeon).", "PBEsol+U single point, 6 runs (13 atoms, 16 k-points, spin-polarised): 9 to 16 s each on 4 vCPUs (Intel Xeon), summing to 73 s.", "PBEsol+U search for the lowest filling of the orbitals (13 atoms, 16 k-points, spin-polarised, light settings): 16 s on 4 vCPUs (Intel Xeon).", "Together these used 35 vCPU-minutes."]}}